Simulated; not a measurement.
{"series": "Permittivity and gap: perovskite ATaO₃, as a (001) film at +2% biaxial strain", "what_changes": "A", "about": "These values are gathered from the members' own records, and the series may have further members that aren't given here. A pair of members is compared in the methods that have both. The methods disagree on it if two put it in opposite orders, each by more than any stated margin, and it's otherwise too close to tell if one is within that margin. Signs are counted likewise. A percentage is null where the mean size is within the margin. Agreement between methods doesn't show that they're right.", "quantities": [{"quantity": "1000 over the static permittivity normal to the film", "methods_and_checks": ["DFT in VASP at 0 K, in small ordered cells, from structures that the learned potential PET-MAD proposed. Each functional has its own relaxations. A ferroelectric cell's permittivity is that of one frozen domain. So a dopant or strain that makes it more polar can lower it here, and yet raise it at room temperature, by bringing the Curie point nearer. No such permittivity has a check against measurements. Of the checks against measurements that bear on such cells, r²SCAN+rVV10 passed 2 and missed 3, as the members' records say. "]}, {"quantity": "1000 over the mean static permittivity"}, {"quantity": "the permittivity between fields of ±1 MV/cm normal to the film", "methods_and_checks": ["DFT in VASP at 0 K, in small ordered cells, from structures that the learned potential PET-MAD proposed. Each functional has its own relaxations. Of the checks against measurements that bear on such cells, r²SCAN+rVV10 passed none and missed 1, as the members' records say."]}, {"quantity": "the gap, in eV", "methods_and_checks": ["DFT in VASP at 0 K, in small ordered cells, from structures that the learned potential PET-MAD proposed. Each functional has its own relaxations, but for the hybrids and any G₀W₀, which are on the r²SCAN+rVV10 structures. Of the checks against measurements that bear on such cells, HSE06 passed 1 and missed none, as the members' records say."], "agreement": {"margin": 0.02, "all methods": {"on_each_pair's_order": {"agree": 1, "disagree": 0}}}}]}